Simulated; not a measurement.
{"material": "Si₀.₀₃₁₂₅Ge₀.₉₆₈₇₅/ZnS₀.₅Te₀.₅ on Ge(110)", "family": "junctions between semiconductors of different families", "design": {"substrate": "Ge", "face": "110", "first": "Si0.03125Ge0.96875", "second": "ZnS0.5Te0.5"}, "junction": "Si₀.₀₃₁₂₅Ge₀.₉₆₈₇₅/ZnS₀.₅Te₀.₅ on Ge(110)", "substrate": "Ge", "face": "110", "method": "VASP. Each layer is strained to the substrate's lattice and relaxed in r²SCAN+rVV10. Its band edges are HSE06's, plus the shift that spin–orbit coupling gives the valence edge in r²SCAN. A superlattice of the two, relaxed in r²SCAN, lines them up. An alloy's conduction edge is the centre of its lowest unfolded valley. Its valence edge comes from the centre of its cell's three top levels, split again by the standard three-band formula, with its parents' calculated splitting under this strain and the cell's own strength of spin–orbit coupling.", "check_against_measurements": {"summary": "Against 14 measured junctions between families, the barrier for holes missed by 0.38 eV on average and by up to 0.75. Ten have germanium or its tin alloy as one side, six of them from one laboratory, and all ten steps came out too large in size. Only two join a III–V to a II–VI, and both came out about 0.2 eV too small. The other two, with silicon and copper chloride, came out 0.6 eV too small, and silicon-rich layers were left out of these rules after that was seen. Ten were measured on (001), where the offset depends on the interface's make-up, and all were calculated on (110). Barriers for electrons missed by 0.34 on average, their changes were no better than predicting none, and the gaps weren't scored.", "properties": {"barrier for holes": {"bar": "missed, with values 0.38 eV off on average against a bar of 0.34, though its error in a change is 0.17 where predicting no change has 0.49", "least_change_taken_as_resolved": "0.65 eV"}}, "failed": {"barrier for electrons": "an error in a change of 0.34 eV, against a bar of 0.17 and 0.33 for predicting no change"}}, "limits": "The atoms are at rest and the interfaces abrupt. Each layer is taken as coherent and uniform, whether or not it could be grown so. This method's gaps are mostly too small, by up to about 0.3 eV in cubic III–V compounds, 0.5 in cubic II–VI ones and 0.9 in ZnO, so it can close a narrow gap that is really open. Real interfaces between families mix and dope each other, which is left out. Against the centre of the top levels in cells of 256 atoms, in r²SCAN without spin–orbit coupling, an alloy's valence edge was mostly within 0.04 eV, but up to 0.12 too low in alloys of very unlike anions, whose highest, partly localised level lay up to 0.18 above it. The small cell also mixes the valleys, so the conduction edge can lie 0.3 eV above the cell's lowest level, and is then uncertain by about 0.1.", "definition": "A barrier is the step in energy that a carrier meets in passing from the first layer into the second, as the mean of the superlattice's two interfaces. For electrons it is the second layer's conduction edge less the first's, and for holes the first layer's valence edge less the second's.", "barriers_eV": {"HSE06": {"electrons": 0.416, "holes": 1.132}, "HSE06 with spin–orbit coupling": {"electrons": 0.416, "holes": 1.06}}, "alignment_as_calculated": "of type I, with both carriers in the first layer, though its smaller barrier is near enough to zero for the method's error to change the type", "first_layer": {"material": "Si0.03125Ge0.96875", "cell": "one special quasirandom structure of 32 atoms", "unstrained_a_by_Vegards_law_A": 5.643, "mean_strain_in_plane_percent": 0.12, "strain_along_growth_axis_percent": -0.03, "mean_tensile_stress_in_plane_GPa": 0.3, "mean_bond_lengths_A": {"Ge–Ge": 2.448, "Si–Ge": 2.41}, "band_gap_eV": {"HSE06": 0.812, "HSE06 with spin–orbit coupling": 0.724}, "HSE06_valleys_above_conduction_edge_eV": {"L": [0.0, 0.0, 0.02, 0.02], "Γ": [0.15], "Δ": [0.22, 0.22, 0.22], "X": [0.4, 0.4, 0.39]}, "splitting_of_top_two_valence_bands_from_its_parents_under_this_strain_eV": 0.01, "small_cells_own_highest_level_above_the_valence_edge_eV": -0.0, "structure_before_relaxing": {"cell_A": [[7.99, 0.0, 0.0], [0.0, 11.3, 0.0], [0.0, 0.0, 7.974]], "symbols": ["Si", "Ge", "Ge", "Ge", "Ge", "Ge", "Ge", "Ge", "Ge", "Ge", "Ge", "Ge", "Ge", "Ge", "Ge", "Ge", "Ge", "Ge", "Ge", "Ge", "Ge", "Ge", "Ge", "Ge", "Ge", "Ge", "Ge", "Ge", "Ge", "Ge", "Ge", "Ge"], "positions_A": [[0.0, 0.0, 0.997], [0.0, 1.412, 2.99], [1.998, 2.825, 2.99], [1.998, 4.238, 0.997], [0.0, 0.0, 4.984], [0.0, 1.412, 6.978], [1.998, 2.825, 6.978], [1.998, 4.238, 4.984], [0.0, 5.65, 0.997], [0.0, 7.062, 2.99], [1.998, 8.475, 2.99], [1.998, 9.888, 0.997], [0.0, 5.65, 4.984], [0.0, 7.062, 6.978], [1.998, 8.475, 6.978], [1.998, 9.888, 4.984], [3.995, 0.0, 0.997], [3.995, 1.412, 2.99], [5.993, 2.825, 2.99], [5.993, 4.238, 0.997], [3.995, 0.0, 4.984], [3.995, 1.412, 6.978], [5.993, 2.825, 6.978], [5.993, 4.238, 4.984], [3.995, 5.65, 0.997], [3.995, 7.062, 2.99], [5.993, 8.475, 2.99], [5.993, 9.888, 0.997], [3.995, 5.65, 4.984], [3.995, 7.062, 6.978], [5.993, 8.475, 6.978], [5.993, 9.888, 4.984]]}, "structure_after_relaxing": {"cell_A": [[7.99, 0.0, 0.0], [0.0, 11.3, 0.0], [0.0, 0.0, 7.978]], "symbols": ["Si", "Ge", "Ge", "Ge", "Ge", "Ge", "Ge", "Ge", "Ge", "Ge", "Ge", "Ge", "Ge", "Ge", "Ge", "Ge", "Ge", "Ge", "Ge", "Ge", "Ge", "Ge", "Ge", "Ge", "Ge", "Ge", "Ge", "Ge", "Ge", "Ge", "Ge", "Ge"], "positions_A": [[-0.0, -0.001, 0.997], [0.0, 1.39, 2.965], [1.993, 2.818, 2.988], [1.998, 4.238, 0.997], [0.0, -0.001, 4.986], [-0.0, 1.39, 7.008], [1.993, 2.818, 6.985], [1.993, 4.231, 4.986], [0.0, 5.649, 0.997], [0.0, 7.063, 2.992], [1.993, 8.481, 2.988], [1.971, 9.91, 0.997], [0.0, 5.649, 4.986], [0.0, 7.063, 6.981], [1.993, 8.481, 6.985], [1.997, 9.888, 4.986], [3.995, -0.0, 0.997], [3.995, 1.414, 2.991], [5.997, 2.818, 2.988], [5.993, 4.238, 0.997], [3.995, -0.0, 4.986], [3.995, 1.414, 6.981], [5.997, 2.818, 6.985], [5.998, 4.231, 4.986], [3.995, 5.65, 0.997], [3.995, 7.07, 2.987], [5.997, 8.481, 2.988], [6.02, 9.91, 0.997], [3.995, 5.649, 4.986], [3.995, 7.07, 6.985], [5.997, 8.481, 6.985], [5.993, 9.888, 4.986]]}}, "second_layer": {"material": "ZnS0.5Te0.5", "cell": "one special quasirandom structure of 32 atoms", "unstrained_a_by_Vegards_law_A": 5.729, "mean_strain_in_plane_percent": -1.38, "strain_along_growth_axis_percent": 1.07, "mean_tensile_stress_in_plane_GPa": -1.5, "mean_bond_lengths_A": {"Zn–S": 2.352, "Zn–Te": 2.596}, "band_gap_eV": {"HSE06": 2.36, "HSE06 with spin–orbit coupling": 2.2}, "HSE06_valleys_above_conduction_edge_eV": {"Γ": [0.0], "L": [0.86, 0.86, 0.65, 0.66], "X": [0.85, 0.85, 0.66], "Δ": [0.94, 0.95, 0.74]}, "splitting_of_top_two_valence_bands_from_its_parents_under_this_strain_eV": 0.089, "small_cells_own_highest_level_above_the_valence_edge_eV": 0.13, "structure_before_relaxing": {"cell_A": [[7.99, 0.0, 0.0], [0.0, 11.3, 0.0], [0.0, 0.0, 8.17]], "symbols": ["Zn", "S", "Zn", "S", "Zn", "S", "Zn", "S", "Zn", "Te", "Zn", "S", "Zn", "S", "Zn", "Te", "Zn", "Te", "Zn", "S", "Zn", "S", "Zn", "Te", "Zn", "Te", "Zn", "Te", "Zn", "Te", "Zn", "Te"], "positions_A": [[0.0, 0.0, 1.021], [0.0, 1.412, 3.064], [1.998, 2.825, 3.064], [1.998, 4.238, 1.021], [0.0, 0.0, 5.106], [0.0, 1.412, 7.149], [1.998, 2.825, 7.149], [1.998, 4.238, 5.106], [0.0, 5.65, 1.021], [0.0, 7.062, 3.064], [1.998, 8.475, 3.064], [1.998, 9.888, 1.021], [0.0, 5.65, 5.106], [0.0, 7.062, 7.149], [1.998, 8.475, 7.149], [1.998, 9.888, 5.106], [3.995, 0.0, 1.021], [3.995, 1.412, 3.064], [5.993, 2.825, 3.064], [5.993, 4.238, 1.021], [3.995, 0.0, 5.106], [3.995, 1.412, 7.149], [5.993, 2.825, 7.149], [5.993, 4.238, 5.106], [3.995, 5.65, 1.021], [3.995, 7.062, 3.064], [5.993, 8.475, 3.064], [5.993, 9.888, 1.021], [3.995, 5.65, 5.106], [3.995, 7.062, 7.149], [5.993, 8.475, 7.149], [5.993, 9.888, 5.106]]}, "structure_after_relaxing": {"cell_A": [[7.99, 0.0, 0.0], [0.0, 11.3, 0.0], [0.0, 0.0, 8.189]], "symbols": ["Zn", "S", "Zn", "S", "Zn", "S", "Zn", "S", "Zn", "Te", "Zn", "S", "Zn", "S", "Zn", "Te", "Zn", "Te", "Zn", "S", "Zn", "S", "Zn", "Te", "Zn", "Te", "Zn", "Te", "Zn", "Te", "Zn", "Te"], "positions_A": [[0.136, 0.192, 1.01], [0.072, 1.493, 3.004], [1.86, 2.993, 3.054], [1.955, 4.14, 0.974], [0.024, 0.359, 5.1], [0.051, 1.481, 7.208], [1.97, 2.836, 7.188], [1.915, 4.111, 5.173], [0.022, 5.484, 0.885], [0.038, 6.965, 3.044], [1.98, 8.667, 2.866], [1.926, 9.979, 0.947], [0.156, 5.645, 5.304], [0.081, 6.951, 7.237], [1.848, 8.487, 7.326], [1.955, 9.947, 5.15], [3.815, 0.03, 0.849], [3.965, 1.478, 3.028], [6.177, 2.835, 2.882], [6.065, 4.132, 0.953], [3.976, 0.221, 5.324], [3.94, 1.523, 7.243], [6.015, 2.678, 7.308], [6.028, 4.138, 5.147], [4.014, 5.307, 1.003], [3.922, 6.948, 3.017], [5.966, 8.495, 3.099], [6.022, 9.96, 0.981], [3.79, 5.464, 5.128], [3.966, 6.971, 7.21], [6.195, 8.309, 7.179], [6.039, 9.983, 5.194]]}}, "superlattice_before_relaxing": {"cell_A": [[7.99, 0.0, 0.0], [0.0, 11.3, 0.0], [0.0, 0.0, 32.333]], "symbols": ["Si", "Ge", "Ge", "Ge", "Ge", "Ge", "Ge", "Ge", "Ge", "Ge", "Ge", "Ge", "Ge", "Ge", "Ge", "Ge", "Ge", "Ge", "Ge", "Ge", "Ge", "Ge", "Ge", "Ge", "Ge", "Ge", "Ge", "Ge", "Ge", "Ge", "Ge", "Ge", "Si", "Ge", "Ge", "Ge", "Ge", "Ge", "Ge", "Ge", "Ge", "Ge", "Ge", "Ge", "Ge", "Ge", "Ge", "Ge", "Ge", "Ge", "Ge", "Ge", "Ge", "Ge", "Ge", "Ge", "Ge", "Ge", "Ge", "Ge", "Ge", "Ge", "Ge", "Ge", "Zn", "S", "Zn", "S", "Zn", "S", "Zn", "S", "Zn", "Te", "Zn", "S", "Zn", "S", "Zn", "Te", "Zn", "Te", "Zn", "S", "Zn", "S", "Zn", "Te", "Zn", "Te", "Zn", "Te", "Zn", "Te", "Zn", "Te", "Zn", "S", "Zn", "S", "Zn", "S", "Zn", "S", "Zn", "Te", "Zn", "S", "Zn", "S", "Zn", "Te", "Zn", "Te", "Zn", "S", "Zn", "S", "Zn", "Te", "Zn", "Te", "Zn", "Te", "Zn", "Te", "Zn", "Te"], "positions_A": [[7.99, 11.299, 0.997], [0.0, 1.39, 2.965], [1.993, 2.818, 2.988], [1.998, 4.238, 0.997], [0.0, 11.299, 4.986], [0.0, 1.39, 7.008], [1.993, 2.818, 6.985], [1.993, 4.231, 4.986], [0.0, 5.649, 0.997], [0.0, 7.063, 2.992], [1.993, 8.481, 2.988], [1.971, 9.91, 0.997], [0.0, 5.649, 4.986], [0.0, 7.063, 6.981], [1.993, 8.481, 6.985], [1.997, 9.888, 4.986], [3.995, 11.3, 0.997], [3.995, 1.414, 2.991], [5.997, 2.818, 2.988], [5.993, 4.238, 0.997], [3.995, 11.3, 4.986], [3.995, 1.414, 6.981], [5.997, 2.818, 6.985], [5.998, 4.231, 4.986], [3.995, 5.65, 0.997], [3.995, 7.07, 2.987], [5.997, 8.481, 2.988], [6.02, 9.91, 0.997], [3.995, 5.649, 4.986], [3.995, 7.07, 6.985], [5.997, 8.481, 6.985], [5.993, 9.888, 4.986], [7.99, 11.299, 8.975], [0.0, 1.39, 10.943], [1.993, 2.818, 10.966], [1.998, 4.238, 8.975], [0.0, 11.299, 12.964], [0.0, 1.39, 14.986], [1.993, 2.818, 14.963], [1.993, 4.231, 12.964], [0.0, 5.649, 8.975], [0.0, 7.063, 10.97], [1.993, 8.481, 10.966], [1.971, 9.91, 8.975], [0.0, 5.649, 12.964], [0.0, 7.063, 14.959], [1.993, 8.481, 14.963], [1.997, 9.888, 12.964], [3.995, 11.3, 8.975], [3.995, 1.414, 10.969], [5.997, 2.818, 10.966], [5.993, 4.238, 8.975], [3.995, 11.3, 12.964], [3.995, 1.414, 14.959], [5.997, 2.818, 14.963], [5.998, 4.231, 12.964], [3.995, 5.65, 8.975], [3.995, 7.07, 10.965], [5.997, 8.481, 10.966], [6.02, 9.91, 8.975], [3.995, 5.649, 12.964], [3.995, 7.07, 14.963], [5.997, 8.481, 14.963], [5.993, 9.888, 12.964], [0.136, 0.192, 16.966], [0.072, 1.493, 18.96], [1.86, 2.993, 19.01], [1.955, 4.14, 16.93], [0.024, 0.359, 21.055], [0.051, 1.481, 23.164], [1.97, 2.836, 23.144], [1.915, 4.111, 21.129], [0.022, 5.484, 16.84], [0.038, 6.965, 19.0], [1.98, 8.667, 18.822], [1.926, 9.979, 16.903], [0.156, 5.645, 21.26], [0.081, 6.951, 23.193], [1.848, 8.487, 23.282], [1.955, 9.947, 21.106], [3.815, 0.03, 16.805], [3.965, 1.478, 18.984], [6.177, 2.835, 18.838], [6.065, 4.132, 16.909], [3.976, 0.221, 21.28], [3.94, 1.523, 23.198], [6.015, 2.678, 23.264], [6.028, 4.138, 21.103], [4.014, 5.307, 16.959], [3.922, 6.948, 18.973], [5.966, 8.495, 19.055], [6.022, 9.96, 16.937], [3.79, 5.464, 21.084], [3.966, 6.971, 23.166], [6.195, 8.309, 23.135], [6.039, 9.983, 21.15], [0.136, 0.192, 25.155], [0.072, 1.493, 27.149], [1.86, 2.993, 27.199], [1.955, 4.14, 25.119], [0.024, 0.359, 29.244], [0.051, 1.481, 31.353], [1.97, 2.836, 31.333], [1.915, 4.111, 29.317], [0.022, 5.484, 25.029], [0.038, 6.965, 27.188], [1.98, 8.667, 27.01], [1.926, 9.979, 25.091], [0.156, 5.645, 29.449], [0.081, 6.951, 31.381], [1.848, 8.487, 31.471], [1.955, 9.947, 29.294], [3.815, 0.03, 24.994], [3.965, 1.478, 27.173], [6.177, 2.835, 27.026], [6.065, 4.132, 25.097], [3.976, 0.221, 29.469], [3.94, 1.523, 31.387], [6.015, 2.678, 31.453], [6.028, 4.138, 29.292], [4.014, 5.307, 25.148], [3.922, 6.948, 27.162], [5.966, 8.495, 27.244], [6.022, 9.96, 25.126], [3.79, 5.464, 29.272], [3.966, 6.971, 31.354], [6.195, 8.309, 31.324], [6.039, 9.983, 29.339]]}, "superlattice_after_relaxing": {"cell_A": [[7.99, 0.0, 0.0], [0.0, 11.3, 0.0], [0.0, 0.0, 32.333]], "symbols": ["Si", "Ge", "Ge", "Ge", "Ge", "Ge", "Ge", "Ge", "Ge", "Ge", "Ge", "Ge", "Ge", "Ge", "Ge", "Ge", "Ge", "Ge", "Ge", "Ge", "Ge", "Ge", "Ge", "Ge", "Ge", "Ge", "Ge", "Ge", "Ge", "Ge", "Ge", "Ge", "Si", "Ge", "Ge", "Ge", "Ge", "Ge", "Ge", "Ge", "Ge", "Ge", "Ge", "Ge", "Ge", "Ge", "Ge", "Ge", "Ge", "Ge", "Ge", "Ge", "Ge", "Ge", "Ge", "Ge", "Ge", "Ge", "Ge", "Ge", "Ge", "Ge", "Ge", "Ge", "Zn", "S", "Zn", "S", "Zn", "S", "Zn", "S", "Zn", "Te", "Zn", "S", "Zn", "S", "Zn", "Te", "Zn", "Te", "Zn", "S", "Zn", "S", "Zn", "Te", "Zn", "Te", "Zn", "Te", "Zn", "Te", "Zn", "Te", "Zn", "S", "Zn", "S", "Zn", "S", "Zn", "S", "Zn", "Te", "Zn", "S", "Zn", "S", "Zn", "Te", "Zn", "Te", "Zn", "S", "Zn", "S", "Zn", "Te", "Zn", "Te", "Zn", "Te", "Zn", "Te", "Zn", "Te"], "positions_A": [[7.996, 11.416, 1.002], [-0.002, 1.54, 2.951], [1.986, 2.954, 2.996], [1.991, 4.25, 0.936], [0.004, 11.427, 4.967], [0.006, 1.537, 6.985], [1.996, 2.969, 6.986], [2.002, 4.377, 4.984], [0.004, 5.666, 1.075], [-0.003, 7.24, 2.962], [1.993, 8.657, 2.985], [1.923, 9.987, 0.929], [0.003, 5.791, 4.95], [0.006, 7.2, 6.954], [1.996, 8.62, 7.005], [2.003, 10.022, 5.005], [3.989, 11.32, 1.022], [4.0, 1.557, 2.954], [6.009, 2.964, 3.033], [6.005, 4.238, 0.969], [3.997, 11.438, 4.96], [3.996, 1.562, 6.954], [6.002, 2.963, 7.005], [5.994, 4.38, 5.015], [3.999, 5.605, 1.178], [4.001, 7.241, 2.993], [6.0, 8.669, 2.989], [6.067, 9.984, 0.925], [3.997, 5.807, 4.985], [3.996, 7.209, 6.985], [6.001, 8.615, 6.993], [5.993, 10.026, 5.006], [7.994, 11.45, 8.957], [-0.0, 1.512, 10.942], [1.996, 2.935, 10.979], [1.999, 4.371, 8.99], [0.004, 11.442, 12.981], [0.03, 1.474, 15.04], [1.995, 2.896, 14.872], [2.001, 4.408, 12.942], [0.005, 5.787, 8.95], [-0.002, 7.211, 10.931], [1.995, 8.623, 10.981], [1.969, 10.06, 8.989], [0.008, 5.806, 12.918], [0.012, 7.048, 15.009], [1.992, 8.486, 14.911], [2.005, 10.034, 12.996], [3.999, 11.442, 8.945], [4.004, 1.54, 10.947], [6.003, 2.95, 10.994], [5.999, 4.374, 9.0], [3.998, 11.456, 12.957], [3.966, 1.469, 15.016], [5.996, 2.838, 14.896], [5.992, 4.395, 12.982], [3.998, 5.783, 8.963], [4.005, 7.226, 10.924], [6.003, 8.639, 10.947], [6.028, 10.063, 8.962], [3.99, 5.82, 12.909], [3.987, 7.042, 15.013], [5.999, 8.416, 14.806], [5.993, 10.026, 12.961], [0.16, 0.106, 17.004], [0.057, 1.38, 19.017], [1.857, 2.866, 19.02], [1.975, 4.099, 16.932], [0.023, 0.24, 21.096], [0.051, 1.356, 23.189], [1.975, 2.706, 23.15], [1.916, 3.977, 21.146], [0.011, 5.458, 16.801], [0.049, 6.795, 19.06], [1.981, 8.487, 18.84], [1.951, 9.81, 16.917], [0.157, 5.5, 21.31], [0.076, 6.828, 23.216], [1.847, 8.359, 23.26], [1.952, 9.824, 21.094], [3.798, -0.048, 16.845], [3.95, 1.35, 19.044], [6.146, 2.704, 18.806], [6.023, 4.091, 16.894], [3.977, 0.084, 21.325], [3.942, 1.388, 23.232], [6.012, 2.548, 23.253], [6.032, 3.998, 21.092], [4.001, 5.414, 16.782], [3.919, 6.79, 18.987], [5.973, 8.297, 19.072], [6.005, 9.853, 17.005], [3.795, 5.314, 21.1], [3.965, 6.845, 23.167], [6.191, 8.184, 23.119], [6.042, 9.852, 21.131], [0.139, 0.054, 25.161], [0.068, 1.372, 27.14], [1.858, 2.868, 27.173], [1.956, 4.021, 25.111], [0.013, 0.211, 29.221], [0.017, 1.329, 31.408], [1.982, 2.777, 31.371], [1.906, 3.959, 29.29], [0.018, 5.358, 25.044], [0.047, 6.824, 27.212], [1.985, 8.523, 26.969], [1.931, 9.845, 25.068], [0.144, 5.489, 29.475], [0.03, 6.895, 31.371], [1.808, 8.446, 31.448], [1.95, 9.823, 29.223], [3.822, -0.108, 25.024], [3.962, 1.353, 27.188], [6.169, 2.704, 26.99], [6.059, 4.012, 25.078], [3.979, 0.062, 29.472], [3.965, 1.372, 31.401], [5.994, 2.652, 31.506], [6.038, 3.974, 29.262], [4.013, 5.189, 25.154], [3.924, 6.804, 27.193], [5.973, 8.346, 27.23], [6.027, 9.821, 25.122], [3.8, 5.287, 29.304], [3.981, 6.974, 31.286], [6.198, 8.403, 31.472], [6.041, 9.852, 29.315]]}, "run_times": ["r²SCAN+rVV10 relaxation of a strained layer in VASP, 2 runs (32 atoms): 2,080 to 2,300 s each on 16 vCPUs (AMD EPYC).", "r²SCAN and HSE06 levels of a strained layer in VASP, 2 runs (32 atoms): 1,336 to 3,986 s each on 16 vCPUs (AMD EPYC).", "r²SCAN levels of a strained layer, without and with spin–orbit coupling, in VASP, 2 runs (32 atoms): 569 to 894 s each on 16 vCPUs (AMD EPYC, Intel Xeon).", "r²SCAN relaxation of the superlattice in VASP, 2 runs (128 atoms): 3,253 to 4,779 s each on 60 vCPUs (Intel Xeon)."]}